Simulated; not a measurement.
{"formula": "Tl2CdIn3F12", "space_group": "R-3m", "property": "magnetic ground state among collinear orders", "method": {"name": "r²SCAN", "program": "dft", "known_error": "On oxides and halides that come out as metals without a U in our tests, it told rightly whether a magnet has a net moment or is an antiferromagnet in 25 of 44, and gave moments to 32 of 38 that have no magnetic order. Its competing phases and elements may have used any of our builds. Put on one zero, their energies agreed within 0.13 meV per atom in nine of ten, but about one magnetic run in fifty ended in another state."}, "notes": ["The values leave out spin–orbit coupling."], "caution": "Some of these results are doubtful; see the notes after them.", "structure": {"cell": {"a": 7.989, "c": 19.412}, "sites": [["Tl", "6c", 0, 0, 0.3233], ["Cd", "3a", 0, 0, 0], ["In", "9d", 0.5, 0, 0.5], ["F", "18h", 0.1224, 0.8776, 0.1902], ["F", "18h", 0.1389, 0.8611, 0.9392]], "relaxed_in": "r²SCAN", "starting_structure": "a calculated one from the Alexandria database"}, "values": {"magnetic_order": "none", "kind_of_order_is_decided_in_this_method": true, "net_moment_μB_per_formula_unit": 0.0}, "ground_state": {"method": "r²SCAN", "program": "dft", "energy_above_hull_meV_per_atom": 91}, "notes_on_the_results": {"notes": ["No lower state came from starting with parallel spins.", "The ground state's Fermi level lies about 0.4 eV above a gap of about 4.7 eV, with 1 electron between them for every 18 atoms.", "In our runs, under 1% of the halogen-rich crystals that began from a measured structure were metals without moments. So the real crystal may distort, split its valences or take moments, and have a gap, though HSE06 seldom opened one in such a metal's own structure."]}}